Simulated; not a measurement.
{"formula": "Cu2CdSnS4", "space_group": "I-42m", "property": "point defect", "of": {"defect": "Eu on Cd's site"}, "method": {"name": "HSE06 supercell at one k-point, with the atoms relaxed from where r²SCAN left them after a search in PBEsol, and corrected for its size, with r²SCAN's changes of energy in a larger supercell of 128 atoms", "program": "VASP 6.6.1, with our DFT code for the band gap and the permittivities, our DFT code for the step to the valence-band top and the gap's change on relaxing, and pydefect 0.10.1 for the correction", "known_error": "Levels of a 4f shell weren't checked against measurement, but in r²SCAN Eu's lay 1.1 and 2.9 eV nearer the valence band, in two crystals, than an empirical model of spectra puts them; those tests had no larger supercell and no relaxation in the hybrid. Any check of this hybrid's levels against measurement, here or in the notes, used r²SCAN's step from the supercell's highest filled level to the valence-band top. None was repeated with the hybrid's own step, which is used here. That step is calculated in our DFT code, and is taken to be the same in VASP."}, "notes": ["Charges from +1 to −1 were calculated, in a supercell of 48 atoms whose images lie 10.4 Å apart. There, at one mean-value k-point, away from Γ, VASP relaxed eight defect structures with PBEsol, and then, with r²SCAN, the best at each charge that the defect held. A relaxation stops, often at its first step in the second functional, once it is predicted to gain under 4 meV more in the first or 8 meV in the second, and that gain is counted. One that runs out of steps may have up to 50 meV left. The size correction (after Kumagai and Oba) uses a static permittivity of 11.6 to 11.7 by axis, from our DFT code's perturbation theory with r²SCAN. That functional gives this crystal a direct gap of only 0.29 eV, so the permittivity is a rough one, from a coarse k-mesh that avoids the points of high symmetry.", "Each charge's spin was set by Hund's rule. Only the nearest neighbours are listed, so longer bonds may be left out.", "The remaining notes are on the crystal's structure and ground state.", "r²SCAN puts Cu's and Ag's filled d levels too high, so such a compound's gap is typically 0.6 to 1.1 eV too narrow, and can close."], "values": {"host_band_gap_eV": 1.21, "stable_charges": [0], "further_charges_may_be_stable": true, "transition_levels": []}, "structure": {"cell": {"a": 5.582, "c": 10.882}, "sites": [["Cu", "4d", 0, 0.5, 0.25], ["Cd", "2a", 0, 0, 0], ["Sn", "2b", 0, 0, 0.5], ["S", "8i", 0.2416, 0.2416, 0.3603]], "relaxed_in": "r²SCAN", "starting_structure": "a calculated one from the Materials Project"}, "ground_state": {"method": "r²SCAN", "program": "our DFT code", "energy_above_hull_meV_per_atom": 6, "magnetic_order": "none"}, "notes_on_the_results": {"notes": ["VASP then relaxed the perfect cell and two of the defect's structures in HSE06, on the same lattice. The perfect cell's atoms moved by up to 0.04 Å, which gained 0.15 eV, and the defect's structures were given the same moves beforehand. The valence-band top is the perfect cell's highest level, moved by HSE06's own step from its k-point to the true top. The gap of 1.21 eV is HSE06's by our DFT code on r²SCAN's structure, plus the 0.14 eV by which relaxing widened it in the crystal's own cell. These values leave out spin–orbit coupling, which narrows the ground state's gap by 0.03 eV. The step from the perfect cell's highest filled level to the valence-band top is 0.17 eV, by two HSE06 runs in our DFT code: the relaxed perfect supercell at its one k-point, and the crystal's own cell on a k-mesh, with its atoms given that part of the supercell's moves which keeps the crystal's symmetry. Having only one k-point shifts that level, usually downwards through the exact exchange, and counting the step from it cancels that error.", "With r²SCAN, VASP also relaxed the states that are stable or nearly so in a larger supercell, of 128 atoms whose images lie 15.6 Å apart, and corrected them likewise. That changed their energies by −0.04 eV at +1 and −0.01 eV at 0. HSE06 wasn't run in that cell, and its energies at those charges are given the same changes.", "The defect is neutral at every Fermi level, with no level found in the gap. No positive state was found to be stable in the gap. No negative state was found to be stable in the gap.", "Counting from the valence-band top, the study from r²SCAN's energies, in HSE06's gap of 1.07 eV on r²SCAN's structure, has no level in the gap.", "At a charge of 0, with seven unpaired electrons and 99% of the atoms' spin on one Eu, it has 4 S at 2.76 Å, where Cd had 4 S at 2.53 Å.", "At a charge of +1 the run of a structure that isn't among the stable ones in r²SCAN didn't finish soundly, and is left out.", "The defect's own relaxation in HSE06 gained 0.02 eV at 0.", "Where Eu has a partly filled d or f shell, its levels are less sure, since its starting structures and spins are r²SCAN's, and a hybrid too can misplace such a shell. Spin–orbit coupling is left out, though it is strong in the f shell of Eu.", "At least one of VASP's SCFs in the hybrid diverged. Our script discards such an SCF and tries again, with gentler mixing or else by direct minimisation (ALGO = All), which the inputs here may not show. A retry can fail too, or end in an electronic state that isn't the lowest."]}, "run_times": {"this_property": ["Our DFT code, HSE06 single point with band energies (8 atoms, 5×5×5 k-mesh, bands at 2 k-points): 56 s on 16 vCPUs (AMD EPYC).", "Our DFT code, r²SCAN single point with band energies (8 atoms, 147 k-points, bands at 4 k-points): 10 s on 4 vCPUs (AMD EPYC).", "Our DFT code, r²SCAN DFPT permittivity and Born charges with their ground state (8 atoms, 75 k-points): 9.0 min on 4 vCPUs (AMD EPYC).", "Our DFT code, r²SCAN DFPT Γ-point phonons with their ground state (8 atoms, 75 k-points): 8.0 min on 16 vCPUs (AMD EPYC).", "pydefect, finite-size charge corrections, 9 runs: 2 to 3 s each on 4 vCPUs, summing to 20 s.", "Our DFT code, HSE06 single point of the perfect supercell for the step to the valence-band top (48 atoms, 1 k-point): 17 s on 16 vCPUs (Intel Xeon).", "Our DFT code, HSE06 single point with band edges, on the relaxed atoms, for the step to the valence-band top (8 atoms, 125 k-points): 17 s on 16 vCPUs (Intel Xeon).", "Our DFT code, HSE06 single point with band edges for the step to the valence-band top (8 atoms, 125 k-points): 28 s on 16 vCPUs (Intel Xeon).", "Its runs, timed or not, include those on the perfect crystal, and the semilocal search for the defect's structures."]}}